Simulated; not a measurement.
{"fragment": "Mo(CO)2(NO)", "formula": "MoC2NO3", "face": "Mo(110)", "about": "Part of a network of reactions for the thermal atomic layer deposition of Mo on itself. The slab was cut from the crystal at rev-vdW-DF2's lattice (a = 3.149 Å), and is 6.7 Å thick, with its lowest 50% of atoms held. In rev-vdW-DF2's tests of this slab with Cl, CO and an adatom, a finer k-mesh than the energies' moved an energy of adsorption by up to 0.03 eV (1.5%), a wider cell (where the site was the same) by 0.02 eV (0.8%), and more held layers by 0.02 eV (0.9%), where the percentages are of those energies' mean size. ", "method": "Plane-wave PAW DFT. rev-vdW-DF2 made the structures and vibrations, from starts that learned potentials proposed, and r²SCAN+rVV10, optB88-vdW and RPBE are single points on those structures. optB88-vdW is close kin to rev-vdW-DF2, so their agreement shows little, and RPBE has no dispersion, so it binds large fragments too weakly. A star marks what is adsorbed. Each fragment is alone in its cell on a clean face, where a film that grows is crowded and rough. Energies are electronic, with no zero-point energy unless they say so. The slab is Mo64, with its lowest 32 atoms held, in a cell of 1.12 nm² by 22.5 Å, with a dipole correction. Its k-mesh is 2×2 shifted for structures and 3×3 for energies, which are extrapolated from a Gaussian smearing of 0.2 eV. Each energy had a search for lower electronic states. rev-vdW-DF2's also tested for a magnet, and the other methods have spin only where it found one. Free molecules and solids were relaxed in rev-vdW-DF2 too, in cells and meshes of their own, and each method has one cutoff for them and the slab. Atoms count as bonded within 1.22 times the sum of their covalent radii plus 0.1 Å, and hollows of different stacking aren't told apart. Wavenumbers are with the slab held still, so by the reduced mass the stretch of a bond to one of its atoms is too low, by up to about half where that atom is much the lighter.", "search": "The learned potential PET-MAD relaxed 112 starts, which were made by docking it at random sites. It then tried 96 changes to the lowest. Another learned potential relaxed 144 more starts. DFT relaxed 5 of the proposed structures.", "known_errors": ["Against 9 binding energies of H, O and small molecules on Ru, Rh and Ir, derived from measurements, the mean absolute error was 0.33 eV (29% of the mean size) in rev-vdW-DF2, 0.49 (43%) in r²SCAN+rVV10, 0.33 (29%) in optB88-vdW and 0.29 (25%) in RPBE. In rev-vdW-DF2, all of them were too strong. RPBE's error is mostly that of NH₃ and two alkanes, which it binds too weakly or not at all. In rev-vdW-DF2, 7 differences between them of over 0.2 eV (0.61 on average) were 25% off, and 100% had the right sign. So rev-vdW-DF2 missed our pass mark (0.2 eV and 25%, with differences under 50% off and 85% right in sign). Trends between faces are barely tested. No measured case had a halogen, a precursor or a large ligand, or was on Mo or a compound.", "In all 26 whole reactions that were checked against tabulated enthalpies (of metal halides, carbonyls and RuO₄), all four methods put the way from the gaseous precursor to the film too far uphill, by a mean 1.6 to 1.9 eV a molecule (47% to 57% of the mean size). Their spread doesn't show this error, and how it's shared among the steps is unknown.", "A random 75 early fragments were searched again, about three times as hard and from another seed. In rev-vdW-DF2 that found a state over 0.1 eV lower (3% of a mean formation energy) in 6 of them, by at most 0.8 eV. The larger ones among them had had about 50 to 65 starts on PET-MAD, where later ones have 112."], "first_starts_that_became_something_else_on_PET-MAD": {"MoN(CO)2* + O*": 66, "MoN(CO)* + CO* + O*": 7, "Mo(CO)(NO)* + CO*": 3, "MoON(CO)2*": 1}, "formation_energy_eV": {"reaction": "Mo(solid) + 2 CH4(g) + 3 H2O(g) + NH3(g) → Mo(CO)2(NO)* + 8.5 H2(g)", "rev-vdW-DF2": 2.33, "r²SCAN+rVV10": 2.76, "optB88-vdW": 2.14, "RPBE": 4.14, "range": "2.00 eV, 70% of their mean size (0.62 eV without RPBE)", "signs": "agree"}, "in_rev-vdW-DF2": {"bonded": "Mo to 4 Mo; C to 3 Mo (×2); O to 1 Mo; N to 3 Mo; O to 2 Mo", "bonds_to_the_slab_Å": {"Mo1–Mo(s)": [2.58, 2.59, 2.89, 3.12], "C2–Mo(s)": [2.14, 2.29, 2.29], "O3–Mo(s)": [2.1], "C4–Mo(s)": [2.05, 2.33, 2.47], "N6–Mo(s)": [2.01, 2.18, 2.56], "O7–Mo(s)": [2.09, 2.44]}, "own_bonds_Å": {"Mo1–C2": 2.08, "C2–O3": 1.31, "Mo1–C4": 2.39, "Mo1–O5": 2.08, "C4–O5": 1.28, "Mo1–N6": 2.12, "N6–O7": 1.45}, "bader_charge_e": -2.69, "bader_charges_e": {"Mo1": 0.98, "C2": -0.1, "O3": -1.06, "C4": 0.04, "O5": -1.09, "N6": -0.78, "O7": -0.68}, "work_function_eV": {"clean": 4.84, "with_it": 4.87}, "d_band_centre_of_the_bonded_atoms_when_clean_eV": -0.21, "largest_move_of_a_slab_atom_Å": 0.19, "wavenumbers_cm-1": "92 118 151 165 182 209 246 270 293 316 361 368 375 385 433 455 480 544 714 1177 1276", "poses_and_their_eV_above_it_on_the_structures_mesh": [["Mo to 4 Mo; C to 3 Mo (×2); O to 1 Mo; N to 3 Mo; O to 2 Mo", 0.0], ["Mo to 4 Mo; C to 3 Mo (×2); O to 2 Mo (×3); N to 3 Mo", 0.39], ["Mo to 4 Mo; C to 3 Mo (×2); O to 2 Mo (×2); N to 3 Mo; O to 1 Mo", 0.43]], "structure_Å": "Mo1 0.00 0.00 2.02; C2 -2.00 -0.28 1.56; O3 -3.01 -0.88 2.16; C4 -0.18 2.36 1.64; O5 -0.24 1.89 2.84; N6 0.78 -1.89 1.46; O7 1.11 -3.26 1.77; Mo(s) -1.75 1.25 0.09; Mo(s) -0.76 -1.39 -0.01; Mo(s) 1.06 1.25 0.01; Mo(s) 2.05 -1.26 0.04; Mo(s) -3.50 -1.31 0.16; Mo(s) 0.05 3.75 0.16; Mo(s) 0.06 -3.93 0.09; Mo(s) 2.80 -3.91 0.13"}, "doubts": ["Some of these results are doubtful; see the notes after them."], "notes_on_the_results": {"doubts": ["In DFT 2 of its 5 starts didn't stay whole, and the lowest of those became MoN(CO)2* + O*, so this minimum may be a high and short-lived one, whose energy is no guide to how strongly the face binds it."]}, "run_times": ["a search for a fragment's poses with the learned potential PET-MAD (71 atoms): 608 s on 16 vCPUs (AMD EPYC).", "relaxations with a learned potential, and not DFT (71 atoms): 9 s on one shared H100.", "rev-vdW-DF2 relaxation of a slab, 6 runs (64 to 71 atoms): 29 to 257 s each on 16 vCPUs (AMD EPYC).", "rev-vdW-DF2 single point on a slab, with a search for lower electronic states, 3 runs (64 to 71 atoms): 19 to 360 s each on 16 vCPUs (AMD EPYC).", "r²SCAN+rVV10 single point on a slab, with a search for lower electronic states, 2 runs (64 to 71 atoms): 123 to 178 s each on 16 vCPUs (AMD EPYC).", "optB88-vdW single point on a slab, with a search for lower electronic states, 2 runs (64 to 71 atoms): 37 to 61 s each on 16 vCPUs (AMD EPYC).", "RPBE single point on a slab, with a search for lower electronic states, 2 runs (64 to 71 atoms): 32 to 59 s each on 16 vCPUs (AMD EPYC).", "rev-vdW-DF2 force constants of an adsorbate by finite differences in the DFT code, 2 runs (71 atoms): 307 to 445 s each on 16 vCPUs (AMD EPYC)."]}